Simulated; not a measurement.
{"material": "Al(001) on ZnO(10−10) (wurtzite structure)", "family": "metal films on ceramics with which they would react", "design": {"metal": "Al(001)", "substrate": "ZnO(10-10)"}, "interface": "Al(001) on ZnO(10−10) (wurtzite structure)", "metal_structure": "fcc", "model": "A clean film on a clean face, at 0 K. It is strained to a common cell with at least six of its atoms to a layer, and never to a smaller one or a multiple of that, even where the two lattices match, so it usually meets the face at many different sites. The work of adhesion is the work to part them, or twice the metal's surface energy if that is less. The contact angle follows from it by the Young–Dupré equation.", "method": "r²SCAN+rVV10 with PAW at 450 eV, in the DFT code. The learned potential PET-MAD searched for the face's reconstruction and the film's placing, and DFT relaxed the lowest that it found, with the ceramic's lower half held and the film's outer layers rigid. There is no dipole correction. Each material's crystal and surface energy, and an insulator's band edges, were calculated once beforehand, and aren't among this design's timed runs.", "check_against_measurements": {"summary": "This method failed its check. On 45 pairs that would react, changes in the work of adhesion were 1.3 J/m² from those of liquid drops, mostly read at second hand, where 0.45 was allowed and predicting none gives 0.94. Under half of the large changes had the right sign. The drops' works were divided by 0.78, for temperature. A real drop lies on the products of its reaction, while this film lies on the unreacted crystal. The angle was not scored, and the height and any barrier are unchecked.", "properties": {}}, "warnings": ["A barrier below about 1 eV may be no barrier at all, since r²SCAN's Fermi level stops near its own conduction edge, which lies up to 0.8 eV below HSE06's."], "caution": "Some of these results are doubtful; see the notes after them.", "work_of_adhesion_J_per_m2": 1.85, "work_to_part_J_per_m2": 1.85, "work_to_part_before_sides_relax_J_per_m2": 2.88, "work_to_part_by_PET_MAD_J_per_m2": 1.55, "given_back_as_sides_relax_J_per_m2": {"film": 0.28, "ceramic": 0.74}, "contact_angle_degrees": 57, "metal_surface_energy_J_per_m2": 1.2, "ceramic_surface_energy_mean_of_both_faces_J_per_m2": 1.3, "first_layer_above_highest_ceramic_atom_angstrom": 1.92, "first_layer_to_nearest_ceramic_atom": {"Al–Zn": {"least_angstrom": 2.61, "mean_angstrom": 2.74, "film_atoms": 11, "film_atoms_near_the_least": 9, "near_means_within_angstrom": 0.35}, "Al–O": {"least_angstrom": 1.82, "mean_angstrom": 2.59, "film_atoms": 11, "film_atoms_near_the_least": 5, "near_means_within_angstrom": 0.35}}, "in_the_top_angstrom_of_a_cell_of_the_bare_face": "2 O and 2 Zn", "area_angstrom2": 83.8, "film_principal_strains": [-0.0125, -0.0308], "angle_as_laid_between_film_shortest_in_plane_bond_and_face_shortest_repeat_degrees": 31.1, "k_mesh": [4, 2, 1], "electron_barrier_with_HSE06_edges_eV": -0.38, "ceramic_HSE06_gap_on_its_mesh_eV": 2.56, "barrier_range_over_the_middle_atoms_eV": 0.5, "barrier_definition": "The bulk's HSE06 conduction edge, lined up on the electrostatic potential at the slab's middle atoms, less the slab's r²SCAN+rVV10 Fermi level. The range is the span of those atoms' line-ups. That span is between single sites of a thin, relaxed slab, and isn't the mean's error. In 173 test designs the innermost atoms alone moved the mean by at most about 0.25 eV.", "bulk_HSE06_and_r2SCAN_edges_seconds_on_16_CPUs": 14, "structure_relaxed_by_PET_MAD": {"cell_angstrom": [[3.225, 5.195, 0.0], [-12.901, 5.195, 0.0], [0.0, 0.0, 25.879]], "elements": ["Zn", "Zn", "Zn", "Zn", "Zn", "O", "O", "O", "O", "O", "Zn", "Zn", "Zn", "Zn", "Zn", "O", "O", "O", "O", "O", "Zn", "Zn", "Zn", "Zn", "Zn", "O", "O", "O", "O", "O", "Zn", "Zn", "Zn", "Zn", "Zn", "O", "O", "O", "O", "O", "Zn", "Zn", "Zn", "Zn", "Zn", "O", "O", "O", "O", "O", "Zn", "Zn", "Zn", "Zn", "Zn", "O", "O", "O", "O", "O", "Al", "Al", "Al", "Al", "Al", "Al", "Al", "Al", "Al", "Al", "Al", "Al", "Al", "Al", "Al", "Al", "Al", "Al", "Al", "Al", "Al", "Al", "Al", "Al", "Al", "Al", "Al", "Al", "Al", "Al", "Al", "Al", "Al", "Al", "Al", "Al", "Al", "Al", "Al", "Al", "Al", "Al", "Al", "Al"], "positions_angstrom": [[-6.453, 5.362, 5.77], [-3.228, 5.362, 5.77], [-0.003, 5.362, 5.77], [-9.678, 5.362, 5.77], [-0.003, 0.166, 5.77], [-6.45, 7.181, 5.5], [-3.225, 7.181, 5.5], [-3.225, 1.986, 5.5], [-9.675, 7.181, 5.5], [0.0, 1.986, 5.5], [-8.062, 7.779, 6.318], [-4.837, 7.779, 6.318], [-4.837, 2.583, 6.318], [-11.287, 7.779, 6.318], [-1.612, 2.583, 6.318], [-11.291, 4.55, 6.381], [-8.066, 4.55, 6.381], [-4.84, 4.55, 6.381], [1.61, 4.55, 6.381], [-1.615, 4.55, 6.381], [-8.063, 5.197, 8.28], [-4.838, 5.197, 8.28], [-1.613, 5.197, 8.28], [-11.288, 5.197, 8.28], [1.612, 5.197, 8.28], [-8.063, 7.169, 8.28], [-4.838, 7.169, 8.28], [-4.838, 1.973, 8.28], [-11.288, 7.169, 8.28], [-1.613, 1.973, 8.28], [-6.449, 7.777, 9.175], [-6.45, 2.572, 9.21], [-3.229, 2.609, 9.173], [-9.676, 7.801, 9.147], [-0.002, 2.576, 9.166], [-9.68, 4.565, 9.195], [-6.446, 4.571, 9.249], [-3.224, 4.595, 9.277], [-9.673, 9.776, 9.219], [0.002, 4.554, 9.199], [-6.405, 5.239, 11.084], [-3.199, 5.183, 11.159], [-0.044, 5.17, 11.034], [-9.726, 5.256, 10.994], [-9.651, 10.363, 11.072], [-6.42, 7.221, 11.083], [-3.242, 7.179, 11.128], [-3.277, 1.942, 11.05], [-9.689, 7.228, 11.049], [0.014, 1.949, 11.056], [-8.069, 7.694, 12.119], [-4.849, 7.81, 12.141], [-4.85, 2.471, 12.182], [1.597, 2.532, 12.087], [-1.64, 2.339, 12.064], [-11.268, 4.561, 12.075], [-8.102, 4.746, 12.02], [-4.84, 4.572, 12.177], [1.605, 4.611, 12.05], [-1.56, 4.422, 12.07], [-18.055, 15.864, 13.7], [-19.588, 18.131, 14.308], [-14.507, 15.292, 13.983], [-16.121, 17.709, 14.308], [-20.725, 15.131, 13.898], [-9.435, 12.21, 14.271], [-10.825, 14.586, 13.871], [-12.13, 16.797, 14.39], [-16.859, 13.664, 14.502], [-8.171, 15.439, 13.837], [-12.837, 12.662, 14.314], [-18.805, 14.338, 16.251], [-20.279, 16.64, 16.375], [-14.896, 13.4, 16.352], [-16.427, 15.724, 16.209], [-17.882, 18.058, 16.39], [-9.652, 10.007, 16.05], [-11.098, 12.379, 16.403], [-12.566, 14.732, 16.165], [-14.084, 17.064, 16.384], [-8.775, 13.887, 16.254], [-10.243, 16.173, 16.311], [-18.316, 16.18, 18.384], [-19.782, 18.542, 18.384], [-14.505, 15.236, 18.384], [-15.971, 17.597, 18.384], [-20.662, 14.763, 18.384], [-9.227, 11.93, 18.384], [-10.693, 14.291, 18.384], [-12.159, 16.653, 18.384], [-16.85, 13.819, 18.384], [-8.348, 15.708, 18.384], [-13.039, 12.874, 18.384], [-18.756, 14.291, 20.379], [-20.222, 16.653, 20.379], [-14.945, 13.346, 20.379], [-16.411, 15.708, 20.379], [-17.877, 18.07, 20.379], [-9.667, 10.04, 20.379], [-11.133, 12.402, 20.379], [-12.599, 14.763, 20.379], [-14.065, 17.125, 20.379], [-8.788, 13.819, 20.379], [-10.254, 16.18, 20.379]]}, "structure_relaxed_by_DFT": {"cell_angstrom": [[3.225, 5.195, 0.0], [-12.901, 5.195, 0.0], [0.0, 0.0, 25.879]], "elements": ["Zn", "Zn", "Zn", "Zn", "Zn", "O", "O", "O", "O", "O", "Zn", "Zn", "Zn", "Zn", "Zn", "O", "O", "O", "O", "O", "Zn", "Zn", "Zn", "Zn", "Zn", "O", "O", "O", "O", "O", "Zn", "Zn", "Zn", "Zn", "Zn", "O", "O", "O", "O", "O", "Zn", "Zn", "Zn", "Zn", "Zn", "O", "O", "O", "O", "O", "Zn", "Zn", "Zn", "Zn", "Zn", "O", "O", "O", "O", "O", "Al", "Al", "Al", "Al", "Al", "Al", "Al", "Al", "Al", "Al", "Al", "Al", "Al", "Al", "Al", "Al", "Al", "Al", "Al", "Al", "Al", "Al", "Al", "Al", "Al", "Al", "Al", "Al", "Al", "Al", "Al", "Al", "Al", "Al", "Al", "Al", "Al", "Al", "Al", "Al", "Al", "Al", "Al", "Al"], "positions_angstrom": [[-6.453, 5.362, 5.77], [-3.228, 5.362, 5.77], [-0.003, 5.362, 5.77], [-9.678, 5.362, 5.77], [-0.003, 0.166, 5.77], [-6.45, 7.181, 5.5], [-3.225, 7.181, 5.5], [-3.225, 1.986, 5.5], [-9.675, 7.181, 5.5], [0.0, 1.986, 5.5], [-8.062, 7.779, 6.318], [-4.837, 7.779, 6.318], [-4.837, 2.583, 6.318], [-11.287, 7.779, 6.318], [-1.612, 2.583, 6.318], [-11.291, 4.55, 6.381], [-8.066, 4.55, 6.381], [-4.84, 4.55, 6.381], [1.61, 4.55, 6.381], [-1.615, 4.55, 6.381], [-8.063, 5.197, 8.28], [-4.838, 5.197, 8.28], [-1.613, 5.197, 8.28], [-11.288, 5.197, 8.28], [1.612, 5.197, 8.28], [-8.063, 7.169, 8.28], [-4.838, 7.169, 8.28], [-4.838, 1.973, 8.28], [-11.288, 7.169, 8.28], [-1.613, 1.973, 8.28], [-6.448, 7.778, 9.18], [-6.449, 2.571, 9.222], [-3.229, 2.613, 9.181], [-9.676, 7.801, 9.155], [-0.001, 2.574, 9.174], [-9.681, 4.566, 9.177], [-6.445, 4.57, 9.236], [-3.224, 4.6, 9.267], [-9.673, 9.775, 9.203], [0.002, 4.55, 9.176], [-6.393, 5.246, 11.078], [-3.189, 5.192, 11.159], [-0.038, 5.177, 11.012], [-9.72, 5.264, 10.977], [-9.64, 10.358, 11.064], [-6.414, 7.224, 11.061], [-3.238, 7.185, 11.12], [-3.283, 1.945, 11.035], [-9.685, 7.235, 11.036], [0.017, 1.939, 11.035], [-8.057, 7.697, 12.112], [-4.848, 7.823, 12.125], [-4.847, 2.488, 12.18], [1.592, 2.532, 12.075], [-1.637, 2.318, 12.057], [-11.25, 4.555, 12.041], [-8.1, 4.744, 11.971], [-4.83, 4.581, 12.154], [1.604, 4.61, 12.002], [-1.547, 4.406, 12.008], [-18.012, 15.838, 13.652], [-19.581, 18.095, 14.28], [-14.516, 15.262, 13.955], [-16.106, 17.699, 14.301], [-20.765, 15.124, 13.855], [-9.457, 12.196, 14.26], [-10.868, 14.611, 13.798], [-12.133, 16.796, 14.394], [-16.866, 13.658, 14.501], [-8.126, 15.362, 13.795], [-12.825, 12.616, 14.295], [-18.811, 14.304, 16.265], [-20.28, 16.612, 16.323], [-14.903, 13.389, 16.333], [-16.444, 15.714, 16.209], [-17.894, 18.035, 16.347], [-9.673, 9.994, 16.108], [-11.124, 12.368, 16.366], [-12.577, 14.714, 16.153], [-14.096, 17.032, 16.341], [-8.791, 13.846, 16.255], [-10.255, 16.152, 16.294], [-18.32, 16.165, 18.308], [-19.786, 18.526, 18.308], [-14.509, 15.22, 18.308], [-15.974, 17.582, 18.308], [-20.666, 14.748, 18.308], [-9.231, 11.914, 18.308], [-10.697, 14.276, 18.308], [-12.163, 16.637, 18.308], [-16.854, 13.803, 18.308], [-8.351, 15.692, 18.308], [-13.043, 12.858, 18.308], [-18.76, 14.275, 20.302], [-20.226, 16.637, 20.302], [-14.948, 13.331, 20.302], [-16.414, 15.692, 20.302], [-17.88, 18.054, 20.302], [-9.671, 10.025, 20.302], [-11.137, 12.386, 20.302], [-12.603, 14.748, 20.302], [-14.069, 17.109, 20.302], [-8.791, 13.803, 20.302], [-10.257, 16.165, 20.302]]}, "notes_on_the_results": {"known_limit": "The size of a negative barrier is unsure. Such a value says only that this method finds no barrier, with r²SCAN+rVV10's Fermi level above even HSE06's bulk conduction edge. Electrons can then enter the ceramic and bend its bands over 1 to 3 nm, so the value depends on the depth at which it's read, which here is the middle of a thin slab. On TiO₂ and titanates, and less so on NaTaO₃ and WO₃, a negative value may come more from the line-up than from bending, as it depends on which atoms place the edge. Which atoms place the edge correctly wasn't established.", "warnings": ["The ceramic's top, from which the height is taken, is at its highest Zn, and 0.22 Å above the bare face's. Of the atoms in its outer 1 Å, 5 of 10 Zn have risen by 0.40 to 0.52 Å, 1 of 10 O has risen by 0.20 Å and 2 of 10 Zn have sunk by 0.13 to 0.16 Å. The rest have kept their heights within 0.1 Å.", "By PET-MAD's energies of known phases, these two would react, by 0.82 eV an atom. This is their contact before any new phase has grown."]}, "run_times": ["search of a film's placings with PET-MAD (104 atoms): 79 s on 16 vCPUs (AMD EPYC).", "r²SCAN+rVV10 relaxation of a slab, 5 runs (44 to 104 atoms): 55 to 594 s each on 16 vCPUs (AMD EPYC, Intel Xeon).", "r²SCAN+rVV10 levels of a slab (104 atoms): 34 s on 16 vCPUs (AMD EPYC)."]}